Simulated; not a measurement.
{"formula": "Ag2InAsS4", "space_group": "P1", "property": "Raman spectrum", "method": {"name": "harmonic modes at Γ, from force constants, Born charges and Raman tensors by perturbation theory in r²SCAN, with Placzek's formula for a powder's areas at 532 nm and 300 K, off resonance", "program": "The DFT code, with our own scripts for the modes, their symmetries and their areas", "known_error": "In our tests on 40 insulators, half of 110 measured Raman lines were met within 1.4%, and nine in ten within 7%; the line of largest area was the one that is measured strongest in 8 of 10 crystals (whose spectra we took from memory), and no efficiency was set against a measured one."}, "notes": ["Strongest means of largest area. Widths aren't calculated, and a narrow line may stand taller.", "Only a few kinds of bond are examined in naming a mode's motion, so it may also stretch others.", "Polar modes are given at their transverse frequencies, with only the Raman area that is scattered within about 15 cm⁻¹ of those. Their longitudinal and oblique waves scatter at other frequencies, and are left out of the lines, the total and the shares.", "Stability away from Γ wasn't calculated.", "The remaining notes are on the crystal's structure and ground state.", "r²SCAN puts Cu's and Ag's filled d levels too high, so such a compound's gap is typically 0.6 to 1.1 eV too narrow, and can close."], "caution": "Some of these results are doubtful; see the notes after them.", "structure": {"cell": {"a": 4.104, "b": 6.75, "c": 6.445, "alpha": 82.16, "beta": 72.65, "gamma": 92.71}, "sites": [["Ag", "1a", 0, 0, 0], ["Ag", "1a", 0.2006, 0.7935, 0.5744], ["In", "1a", 0.501, 0.4928, 0.0589], ["As", "1a", 0.7913, 0.2636, 0.5277], ["S", "1a", 0.2399, 0.1362, 0.2927], ["S", "1a", 0.5733, 0.8304, 0.8388], ["S", "1a", 0.8697, 0.5737, 0.3101], ["S", "1a", 1.0244, 0.3683, 0.7815]], "relaxed_in": "r²SCAN", "starting_structure": "a calculated one from the Alexandria database"}, "values": {"lines_allowed_by_symmetry": 21, "strongest_line_cm-1": 289, "strongest_line_percent_of_area": 19, "strongest_line_efficiency_1e-9_per_cm_per_sr": 11000, "total_efficiency_1e-9_per_cm_per_sr": 57000, "lines": [{"frequency_cm-1": 41, "symmetry": "A", "area_percent_of_strongest": null, "kinetic_energy_and_motion": "Ag 63%, In 16%"}, {"frequency_cm-1": 51, "symmetry": "A", "area_percent_of_strongest": 37, "kinetic_energy_and_motion": "Ag 74%, In 15%"}, {"frequency_cm-1": 56, "symmetry": "A", "area_percent_of_strongest": 44, "kinetic_energy_and_motion": "Ag 81%"}, {"frequency_cm-1": 60, "symmetry": "A", "area_percent_of_strongest": 5, "kinetic_energy_and_motion": "Ag 60%, In 19%"}, {"frequency_cm-1": 70, "symmetry": "A", "area_percent_of_strongest": 8, "kinetic_energy_and_motion": "Ag 81%"}, {"frequency_cm-1": 83, "symmetry": "A", "area_percent_of_strongest": 10, "kinetic_energy_and_motion": "As 31%, Ag 28%, In 21%"}, {"frequency_cm-1": 97, "symmetry": "A", "area_percent_of_strongest": 4, "kinetic_energy_and_motion": "Ag 38%, As 33%, S 15%"}, {"frequency_cm-1": 110, "symmetry": "A", "area_percent_of_strongest": 2, "kinetic_energy_and_motion": "In 45%, As 22%, Ag 19%"}, {"frequency_cm-1": 138, "symmetry": "A", "area_percent_of_strongest": 11, "kinetic_energy_and_motion": "S 79%"}, {"frequency_cm-1": 146, "symmetry": "A", "area_percent_of_strongest": 4, "kinetic_energy_and_motion": "S 47%, In 37%"}, {"frequency_cm-1": 152, "symmetry": "A", "area_percent_of_strongest": 5, "kinetic_energy_and_motion": "S 85%"}, {"frequency_cm-1": 170, "symmetry": "A", "area_percent_of_strongest": 7, "kinetic_energy_and_motion": "S 75%, As 19%"}, {"frequency_cm-1": 198, "symmetry": "A", "area_percent_of_strongest": 8, "kinetic_energy_and_motion": "S 90%"}, {"frequency_cm-1": 208, "symmetry": "A", "area_percent_of_strongest": 13, "kinetic_energy_and_motion": "S 86%"}, {"frequency_cm-1": 243, "symmetry": "A", "area_percent_of_strongest": 22, "kinetic_energy_and_motion": "S 81%"}, {"frequency_cm-1": 249, "symmetry": "A", "area_percent_of_strongest": 39, "kinetic_energy_and_motion": "S 84%"}, {"frequency_cm-1": 252, "symmetry": "A", "area_percent_of_strongest": 81, "kinetic_energy_and_motion": "S 89%"}, {"frequency_cm-1": 289, "symmetry": "A", "area_percent_of_strongest": 100, "kinetic_energy_and_motion": "S 77%"}, {"frequency_cm-1": 301, "symmetry": "A", "area_percent_of_strongest": 29, "kinetic_energy_and_motion": "S 74%, As 24%; stretches As–S"}, {"frequency_cm-1": 316, "symmetry": "A", "area_percent_of_strongest": 46, "kinetic_energy_and_motion": "S 80%, As 18%; stretches As–S"}, {"frequency_cm-1": 341, "symmetry": "A", "area_percent_of_strongest": 45, "kinetic_energy_and_motion": "S 83%, As 15%; stretches As–S"}], "optical_modes_by_where_symmetry_allows_them": {"Raman and infrared": "21A"}, "mean_electronic_permittivity": 9.54}, "ground_state": {"method": "r²SCAN", "program": "dft", "energy_above_hull_meV_per_atom": 67, "magnetic_order": "none"}, "notes_on_the_results": {"notes": ["Its lines under 50 cm⁻¹ aren't counted among the strongest, in the shares or in the efficiencies. They lie close to the laser's own line, and their areas go nearly as the inverse square of an unsure frequency. As calculated, and in percent of the strongest line above 50 cm⁻¹, the area is 12 at 41 cm⁻¹.", "The line at 252 cm⁻¹ is 81% as strong as the strongest, so a small error could make them change places.", "In the vibration at 289 cm⁻¹, with the largest move of an atom taken as 0.1 Å, the first-order changes of length include −0.04 to +0.10 Å for As–S (2.29 to 2.31 Å long), −0.02 to +0.12 Å for In–S (2.47 to 2.74 Å long, and changing most at 2.47) and −0.04 to +0.02 Å for Ag–S (2.58 to 2.97 Å long, and changing most at 2.65).", "For the three strongest lines above 50 cm⁻¹, the sites with at least 15% of the kinetic energy are: S2 (46%) and S3 (23%) in the A line at 289 cm⁻¹; S3 (48%) and S1 (22%) in the A line at 252 cm⁻¹; S1 (43%), S2 (20%) and As (18%) in the A line at 316 cm⁻¹. An element's sites are numbered in the structure's order.", "With a least direct gap of only 1.01 eV in r²SCAN, the Raman strengths are rough, and in our test a gap of 1.2 eV gave ZnO the wrong strongest line. They grow fast as a gap narrows, so any error in the gap shows in them, and a laser of 2.33 eV that is near the real gap, or above it, gives other strengths, by resonance.", "The remaining notes are on the crystal's structure and ground state.", "The crystal's relaxation moved far from the starting structure."]}, "run_times": {"this_property": ["r²SCAN DFPT Γ-point phonons, permittivity and Born charges with their ground state (8 atoms, 160 k-points, further k-points of its own for the field's response): 3.1 min on 16 vCPUs (Intel Xeon).", "r²SCAN DFPT Raman tensors and χ⁽²⁾ with their ground state (8 atoms, 96 k-points, 672-point k-mesh for the density and further k-points of its own for the field's response): 9.5 min on 16 vCPUs (Intel Xeon).", "Together these used 3.4 vCPU-hours."]}}